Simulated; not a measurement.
{"fragment": "MoCp(CO)(NO)", "formula": "MoC6H5NO2", "abbreviations": {"Cp": "cyclopentadienyl, C5H5"}, "face": "Mo(111)", "about": "Part of a network of reactions for the thermal atomic layer deposition of Mo on itself. The slab was cut from the crystal at rev-vdW-DF2's lattice (a = 3.149 Å), and is 9.7 Å thick, with its lowest 50% of atoms held. In rev-vdW-DF2 its surface energy is 8% above that of the lowest face that was tried, (110). In rev-vdW-DF2's tests of this slab with Cl, CO and an adatom, a finer k-mesh than the energies' moved an energy of adsorption by up to 0.03 eV (1.5%), a wider cell (where the site was the same) by 0.010 eV (0.6%), and more held layers by 0.06 eV (3.7%), where the percentages are of those energies' mean size.", "method": "Plane-wave PAW DFT. rev-vdW-DF2 made the structures and vibrations, from starts that learned potentials proposed, and r²SCAN+rVV10, optB88-vdW and RPBE are single points on those structures. optB88-vdW is close kin to rev-vdW-DF2, so their agreement shows little, and RPBE has no dispersion, so it binds large fragments too weakly. A star marks what is adsorbed. Each fragment is alone in its cell on a clean face, where a film that grows is crowded and rough. Energies are electronic, with no zero-point energy unless they say so. The slab is Mo108, with its lowest 54 atoms held, in a cell of 1.55 nm² by 27.5 Å, with a dipole correction. Its k-mesh is 2×2 shifted for structures and 2×2 shifted for energies, which are extrapolated from a Gaussian smearing of 0.2 eV. Each energy had a search for lower electronic states. rev-vdW-DF2's also tested for a magnet, and the other methods have spin only where it found one. Free molecules and solids were relaxed in rev-vdW-DF2 too, in cells and meshes of their own, and each method has one cutoff for them and the slab. Atoms count as bonded within 1.22 times the sum of their covalent radii plus 0.1 Å, and hollows of different stacking aren't told apart. Wavenumbers are with the slab held still, so by the reduced mass the stretch of a bond to one of its atoms is too low, by up to about half where that atom is much the lighter.", "search": "The learned potential PET-MAD relaxed 112 starts, which were made by docking it at random sites. It then tried 96 changes to the lowest. Another learned potential relaxed 144 more starts. DFT relaxed 4 of the proposed structures.", "known_errors": ["Against 9 binding energies of H, O and small molecules on Ru, Rh and Ir, derived from measurements, the mean absolute error was 0.33 eV (29% of the mean size) in rev-vdW-DF2, 0.49 (43%) in r²SCAN+rVV10, 0.33 (29%) in optB88-vdW and 0.29 (25%) in RPBE. In rev-vdW-DF2, all of them were too strong. RPBE's error is mostly that of NH₃ and two alkanes, which it binds too weakly or not at all. In rev-vdW-DF2, 7 differences between them of over 0.2 eV (0.61 on average) were 25% off, and 100% had the right sign. So rev-vdW-DF2 missed our pass mark (0.2 eV and 25%, with differences under 50% off and 85% right in sign). Trends between faces are barely tested. No measured case had a halogen, a precursor or a large ligand, or was on Mo or a compound.", "In all 26 whole reactions that were checked against tabulated enthalpies (of metal halides, carbonyls and RuO₄), all four methods put the way from the gaseous precursor to the film too far uphill, by a mean 1.6 to 1.9 eV a molecule (47% to 57% of the mean size). Their spread doesn't show this error, and how it's shared among the steps is unknown.", "A random 75 early fragments were searched again, about three times as hard and from another seed. In rev-vdW-DF2 that found a state over 0.1 eV lower (3% of a mean formation energy) in 6 of them, by at most 0.8 eV. The larger ones among them had had about 50 to 65 starts on PET-MAD, where later ones have 112."], "first_starts_that_became_something_else_on_PET-MAD": {"MoCpN(CO)* + O*": 12, "MoH(cyclo[CCHCHCHCH])(CO)(NO)*": 6, "MoOCpN(CO)*": 2, "MoCp(NO)* + CO*": 2, "others": 4}, "formation_energy_eV": {"reaction": "Mo(solid) + 6 CH4(g) + 2 H2O(g) + NH3(g) → MoCp(CO)(NO)* + 13 H2(g)", "rev-vdW-DF2": 5.27, "r²SCAN+rVV10": 6.11, "optB88-vdW": 5.13, "RPBE": 7.96, "range": "2.83 eV, 46% of their mean size (0.98 eV without RPBE)", "signs": "agree"}, "in_rev-vdW-DF2": {"bonded": "Mo to 4 Mo; C to 3 Mo; O to 2 Mo; N to 2 Mo; O to 1 Mo", "bonds_to_the_slab_Å": {"Mo1–Mo(s)": [2.64, 2.82, 2.87, 3.19], "C12–Mo(s)": [2.21, 2.27, 2.59], "O13–Mo(s)": [2.19, 2.19], "N14–Mo(s)": [2.11, 2.12], "O15–Mo(s)": [2.03]}, "own_bonds_Å": {"Mo1–C2": 2.33, "Mo1–C4": 2.34, "C2–C4": 1.43, "Mo1–C6": 2.33, "C4–C6": 1.43, "Mo1–C8": 2.37, "C6–C8": 1.43, "Mo1–C10": 2.38, "C2–C10": 1.44, "C8–C10": 1.42, "Mo1–C12": 2.01, "C12–O13": 1.34, "Mo1–N14": 2.0, "N14–O15": 1.39}, "bader_charge_e": -1.97, "bader_charges_e": {"Mo1": 1.07, "C2": -0.2, "C4": -0.12, "C6": -0.12, "C8": -0.11, "C10": -0.13, "C12": -0.23, "O13": -1.1, "N14": -0.68, "O15": -0.68}, "work_function_eV": {"clean": 4.27, "with_it": 3.99}, "d_band_centre_of_the_bonded_atoms_when_clean_eV": -0.15, "largest_move_of_a_slab_atom_Å": 0.21, "wavenumbers_cm-1": "46 61 69 111 133 135 214 245 306 311 325 340 349 373 394 408 452 522 563 583 590 784 793 802 819 825 862 879 881 975 993 1036 1051 1098 1111 1234 1326 1348 1402 1406 2998 3129 3135 3145 3155", "poses_and_their_eV_above_it_on_the_structures_mesh": [["Mo to 4 Mo; C to 3 Mo; O to 2 Mo; N to 2 Mo; O to 1 Mo", 0.0], ["Mo to 7 Mo; C to 1 Mo (×2); C to 2 Mo (×3); O to 2 Mo (×2); N to 2 Mo", 0.04], ["Mo to 7 Mo; C to 1 Mo (×3); C to 2 Mo (×3); H to 1 Mo; O to 2 Mo (×2); N to 2 Mo", 0.08]], "structure_Å": "Mo1 0.00 0.00 1.60; C2 -1.12 -1.66 2.80; H3 -1.61 -2.56 2.41; C4 0.20 -1.57 3.32; H5 0.97 -2.34 3.24; C6 0.37 -0.28 3.89; H7 1.29 0.11 4.33; C8 -0.86 0.43 3.77; H9 -1.05 1.45 4.09; C10 -1.79 -0.42 3.11; H11 -2.82 -0.18 2.86; C12 -0.48 1.86 1.00; O13 -1.34 2.83 1.33; N14 1.96 0.04 1.20; O15 3.03 -0.70 1.70; Mo(s) -0.70 0.68 -1.44; Mo(s) 1.52 -0.65 -0.74; Mo(s) -0.76 -1.99 0.04; Mo(s) 1.57 1.86 0.17; Mo(s) -0.66 3.37 -0.68; Mo(s) -2.89 1.95 0.05; Mo(s) 3.76 -1.76 0.13"}, "run_times": ["a search for a fragment's poses with the learned potential PET-MAD (123 atoms): 1,399 s on 16 vCPUs (AMD EPYC).", "relaxations with a learned potential, and not DFT (123 atoms): 40 s on one shared H100.", "rev-vdW-DF2 relaxation of a slab, 5 runs (108 to 123 atoms): 110 to 1,453 s each on 16 vCPUs (AMD EPYC, Intel Xeon).", "rev-vdW-DF2 single point on a slab, with a search for lower electronic states, 4 runs (108 to 123 atoms): 54 to 2,004 s each on 16 vCPUs (AMD EPYC, Intel Xeon).", "r²SCAN+rVV10 single point on a slab, with a search for lower electronic states, 2 runs (108 to 123 atoms): 330 to 1,878 s each on 16 vCPUs (Intel Xeon).", "optB88-vdW single point on a slab, with a search for lower electronic states, 2 runs (108 to 123 atoms): 64 to 70 s each on 16 vCPUs (AMD EPYC).", "RPBE single point on a slab, with a search for lower electronic states, 2 runs (108 to 123 atoms): 70 to 85 s each on 16 vCPUs (AMD EPYC).", "rev-vdW-DF2 force constants of an adsorbate by finite differences in the DFT code, 3 runs (123 atoms): 1,168 to 2,881 s each on 16 vCPUs (AMD EPYC, Intel Xeon)."]}